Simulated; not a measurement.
{"formula": "CaY2CuAu2In3", "space_group": "Amm2", "property": "orbital make-up of the electronic states", "method": {"name": "r²SCAN, with Löwdin's projections of the states", "program": "our DFT code", "known_error": "In our tests on 61 crystals, our DFT code and VASP agreed within 0.05 eV on a centre and 1 point on a share nine times in ten, but another choice of orbitals often changes a share by 10 to 60% of itself, and typically moves a centre by 0.1 eV, or by 0.3 for an early metal's d and 0.7 for a metal's p."}, "notes": ["Our DFT code projects the states on free atoms' orbitals, made orthogonal by Löwdin's method, and our own script averages over energy, so counts and shares are approximate.", "A shell's centre is the mean energy of the middle 80% of its filled states, over all its element's atoms, and its marks are the means around their 10% and 90% points. Its count includes its share of the bonds, so a formally empty shell has one too.", "Energies are from the Fermi level, and states are counted down to −12 eV, or −17 for Y 4d, In 5s and In 5p. A shell may have gaps between its marks, so its centre is a mean and needn't be a level. Weight in a distant band can pull a mark far out, and the centre too.", "Densities of states are of both spins, and are converged to about 5%, except beside narrow peaks and in dips. Those at the Fermi level are averaged over about 0.1 eV, so beside a steep edge they take in its tail.", "The rest of the states lies in shells that aren't named, such as most elements' outer s, or in no orbital, as between the atoms. Most metals' empty p shells aren't projected on, so their neighbours' counts and shares take in part of that weight.", "The empty d shell of Ca is projected on for the shares, and not for the counts.", "The d shells of Ca and Y are wide enough to take in part of the neighbours' states, so their weight in the filled states and at the Fermi level can be too high.", "These states are calculated without spin–orbit coupling, which would split Au 5d and In 5p."], "structure": {"cell": {"a": 3.859, "b": 13.384, "c": 7.759}, "sites": [["Ca", "2a", 0, 0, 0], ["Y", "4d", 0, 0.2038, 0.3882], ["Cu", "2a", 0, 0, 0.5868], ["Au", "4e", 0.5, 0.1695, 0.0942], ["In", "2b", 0.5, 0, 0.3429], ["In", "4e", 0.5, 0.1222, 0.717]], "relaxed_in": "r²SCAN", "starting_structure": "a calculated one from the Open Quantum Materials Database"}, "values": {"filled_shells": {"Y 4d": {"electrons_per_atom": 2.1, "centre_eV": -2.42, "lower_mark_eV": -5.9, "upper_mark_eV": -0.2}, "Cu 3d": {"electrons_per_atom": 9.7, "centre_eV": -3.33, "lower_mark_eV": -3.9, "upper_mark_eV": -2.7}, "Au 5d": {"electrons_per_atom": 9.6, "centre_eV": -5.05, "lower_mark_eV": -5.6, "upper_mark_eV": -4.3}, "In 5s": {"electrons_per_atom": 1.3, "centre_eV": -5.71, "lower_mark_eV": -8.1, "upper_mark_eV": -2.0}, "In 5p": {"electrons_per_atom": 2.5, "centre_eV": -2.53, "lower_mark_eV": -6.1, "upper_mark_eV": -0.4}}, "states_at_the_fermi_level_per_eV_per_atom": 0.45, "mean_states_per_eV_per_atom_in_ranges_from_the_fermi_level": {"−1.5 to 0 eV": 0.5, "−0.3 to 0 eV": 0.55, "0 to 0.3 eV": 0.37, "0 to 1.5 eV": 0.42}, "shares_at_the_fermi_level_percent": {"Y 4d": 35, "In 5p": 30, "Ca 3d": 10, "Au 5d": 3, "In 5s": 3, "Cu 3d": 2, "the rest": 18}, "states_at_the_fermi_level_per_eV_per_atom_of_its_element": {"Ca 3d": 0.4, "Y 4d": 0.72, "Cu 3d": 0.063, "Au 5d": 0.059, "In 5s": 0.038, "In 5p": 0.4}}, "ground_state": {"method": "r²SCAN", "program": "our DFT code", "energy_above_hull_meV_per_atom": 0, "magnetic_order": "none"}, "notes_on_the_results": {"notes": ["Within 1.5 eV of the Fermi level the density of states, per eV and atom and averaged over about 0.1 eV, is highest (0.60) at −0.25 eV. It stays above half of that from −1.93 to +0.28 eV, which reaches beyond those 1.5 eV. Within 1.5 eV of the Fermi level it is lowest (0.26) at +0.50 eV."]}, "run_times": {"this_property": ["Our DFT code, r²SCAN single point with density of states, 2 runs (9 atoms, 324 k-points, 1,700-point k-mesh for the density of states): 55 to 56 s each on 16 vCPUs (AMD EPYC).", "Of these, the runs added for the analysis of the shells (methods run: r²SCAN) used 15 vCPU-minutes.", "Of these, the runs added for the analysis of the Fermi level (methods run: r²SCAN) used 15 vCPU-minutes.", "A calculation may also rest on runs that weren't added for it."]}}